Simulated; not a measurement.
{"formula": "RhIr2Cu", "space_group": "C2/m", "property": "relaxed structure and formation energy", "method": {"name": "r²SCAN", "program": "dft", "known_error": "On alloys and other crystals with few anions or none in our tests, it missed measured formation enthalpies by 0.05 eV per atom and volumes by 1.5% on average. Its competing phases and elements may have used any of our builds. Put on one zero, their energies agreed within 0.13 meV per atom in nine of ten, but about one magnetic run in fifty ended in another state."}, "notes": ["A learned potential took the relaxation's first steps, and DFT finished it. No distortion of lower symmetry was looked for, except any that an order of spins or orbitals brings, so the crystal may be unstable against one.", "The values with spin–orbit coupling rest on a further run, with no atom moved. All the others leave it out.", "The hull is built from a list of measured and predicted phases of these elements, in the same method. Most of those were relaxed by a learned potential and then loosely by DFT, which in a few left the potential's cell as it was.", "In our tests the cohesive energies of 22 transition metals missed by 0.4 eV per atom on average, and a compound carries its elements' errors in proportion.", "The states at the Fermi level are averaged over about 0.1 eV.", "The formation energy is relative to fcc Rh, fcc Ir and fcc Cu.", "Our list of phases has no other structure of this formula, so none was compared."], "structure": {"cell": {"a": 8.812, "b": 2.699, "c": 4.628, "beta": 100.29}, "sites": [["Rh", "2a", 0, 0, 0], ["Ir", "4i", 0.2515, 0, 0.747], ["Cu", "2d", 0, 0.5, 0.5]], "relaxed_in": "r²SCAN", "before_relaxation": {"source": "a calculated one from the Alexandria database", "space_group": "C2/m", "cell": {"a": 8.91, "b": 2.728, "c": 4.663, "beta": 100.17}, "sites": [["Rh", "2a", 0, 0, 0], ["Ir", "4i", 0.2514, 0, 0.7467], ["Cu", "2d", 0, 0.5, 0.5]]}}, "values": {"formation_energy_eV_per_atom": 0.029, "energy_above_hull_meV_per_atom": 49, "cohesive_energy_eV_per_atom": 5.87, "band_gap_eV": 0.0, "states_at_fermi_level_per_eV_per_atom": 0.72, "unenhanced_sommerfeld_coefficient_mJ_per_K2_per_mol_of_atoms": 1.69, "density_g_per_cm3": 16.89, "volume_Å3_per_atom": 13.54, "magnetic_order": "none", "formation_energy_with_spin_orbit_eV_per_atom": 0.019, "band_gap_with_spin_orbit_eV": 0.0, "states_at_fermi_level_with_spin_orbit_per_eV_per_atom": 0.77, "dimensions_of_bonding": 3, "is_polar": false, "nearest_neighbours_Å": {"Ir–Cu": 2.65, "Rh–Ir": 2.66}, "neighbours": {"Rh": "6 Ir (4 at 2.66 and 2 at 2.68 Å), 4 Cu at 2.68 Å and 2 Rh at 2.70 Å [cuboctahedron]", "Ir": "3 Cu (1 at 2.65 and 2 at 2.67 Å), 6 Ir (2 at 2.65, 2 at 2.70 and 2 at 2.71 Å) and 3 Rh (2 at 2.66 and 1 at 2.68 Å) [cuboctahedron]", "Cu": "6 Ir (2 at 2.65 and 4 at 2.67 Å), 4 Rh at 2.68 Å and 2 Cu at 2.70 Å [cuboctahedron]"}, "lowest_mixture_of_other_formulas": [{"formula": "RhIr2", "space_group": "Immm", "share_of_atoms": 0.75, "formation_energy_eV_per_atom": -0.027, "structure_is_from": "Alexandria"}, {"formula": "Cu", "share_of_atoms": 0.25}], "energy_above_that_mixture_meV_per_atom": 49}, "notes_on_the_results": {"notes": ["No lower state came from starting with parallel or opposed spins."]}, "run_times": {"relaxation_and_ground_state": ["The learned potential PET-MAD, first guess at the structure, which DFT may not use (4 atoms): 10 s on 4 vCPUs (AMD EPYC).", "r²SCAN single point, 8 runs: from 7 s (4 atoms, 160 k-points, spin-polarised) to 34 s (8 atoms, 324 k-points, spin-polarised, light settings) on 4 vCPUs, summing to 2.4 min.", "r²SCAN single point, 2 runs (8 atoms, 320 k-points, spin-polarised, light settings): 8 to 13 s each on 16 vCPUs (AMD EPYC).", "r²SCAN relaxation, 2 runs (4 atoms): 10 s (768 k-points, 7 steps) and 32 s (3,960 k-points, 6 steps) on 16 vCPUs (AMD EPYC).", "r²SCAN single point with band energies (4 atoms, 900 k-points, bands at 1,059 k-points): 8 s on 16 vCPUs (AMD EPYC).", "r²SCAN single point with density of states (4 atoms, 3,087 k-points): 17 s on 16 vCPUs (AMD EPYC).", "r²SCAN+SOC single point with density of states (4 atoms, 3,087 k-points): 38 s on 16 vCPUs (AMD EPYC).", "Together these used 44 vCPU-minutes."]}}